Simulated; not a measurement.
{"formula": "La7As5Te", "space_group": "Cmcm", "property": "relaxed structure and formation energy", "method": {"name": "r²SCAN+rVV10", "program": "dft", "known_error": "On compounds with a large volume per atom in our tests, it missed measured formation enthalpies by 0.06 eV per atom and volumes by 1.7% on average. Its competing phases and elements may have used any of our builds. Put on one zero, their energies agreed within 0.13 meV per atom in nine of ten, but about one magnetic run in fifty ended in another state."}, "notes": ["A learned potential took the relaxation's first steps, and DFT finished it. No distortion of lower symmetry was looked for, except any that an order of spins or orbitals brings, so the crystal may be unstable against one.", "The values with spin–orbit coupling rest on a further run, with no atom moved and the spins started along c. All the others leave it out.", "The hull is built from a list of measured and predicted phases of these elements, in the same method. Most of those were relaxed by a learned potential and then loosely by DFT, which in a few left the potential's cell as it was.", "The states at the Fermi level are averaged over about 0.1 eV.", "A label such as La1 counts that element's sites, in the structure's order.", "The formation energy is relative to double hcp La, grey As and trigonal Te.", "Our list of phases has no other structure of this formula, so none was compared.", "r²SCAN+rVV10 can give a metal moments that are too large, or that the real one lacks, and can choose the wrong order."], "caution": "Some of these results are doubtful; see the notes after them.", "values": {"formation_energy_eV_per_atom": -1.687, "energy_above_hull_meV_per_atom": 39, "cohesive_energy_eV_per_atom": 5.33, "band_gap_eV": 0.0, "states_at_fermi_level_per_eV_per_atom": 0.5, "unenhanced_sommerfeld_coefficient_mJ_per_K2_per_mol_of_atoms": 1.18, "density_g_per_cm3": 6.06, "volume_Å3_per_atom": 31.07, "magnetic_order": "ferromagnetic", "kind_of_order_is_decided_in_this_method": false, "net_moment_μB_per_formula_unit": 0.86, "formation_energy_with_spin_orbit_eV_per_atom": -1.689, "band_gap_with_spin_orbit_eV": 0.0, "states_at_fermi_level_with_spin_orbit_per_eV_per_atom": 0.5, "dimensions_of_bonding": 3, "is_polar": false, "nearest_neighbours_Å": {"La–As": 2.92, "La–Te": 3.26}, "neighbours": {"La1": "2 As at 2.95 Å (135° apart) and 2 Te at 3.26 Å [LaAs₂Te₂, with angles of 84, 106 and 135°]", "La2": "5 As (1 at 2.98, 2 at 3.06 and 2 at 3.08 Å) and 1 Te at 4.06 Å [LaAs₅Te octahedron, uneven bonds]", "La3": "3 As (1 at 2.92 and 2 at 2.99 Å), 2 Te at 3.43 Å and 1 La at 3.92 Å", "La4": "6 As at 3.07 to 3.10 Å [LaAs₆ octahedron]", "As1, As2 and As3": "6 La at 2.92 to 3.10 Å", "Te": "8 La (2 at 3.26, 4 at 3.43 and 2 at 4.06 Å)"}, "lowest_mixture_of_other_formulas": [{"formula": "La6As5Te", "space_group": "C2/m", "share_of_atoms": 0.923, "formation_energy_eV_per_atom": -1.87, "structure_is_from": "Alexandria"}, {"formula": "La", "share_of_atoms": 0.077}], "energy_above_that_mixture_meV_per_atom": 39}, "structure": {"cell": {"a": 4.36, "b": 14.439, "c": 25.665}, "sites": [["La", "4c", 0, 0.4675, 0.25], ["La", "8f", 0, 0.0892, 0.6047], ["La", "8f", 0, 0.1763, 0.1737], ["La", "8f", 0, 0.363, 0.5348], ["As", "4a", 0, 0, 0], ["As", "8f", 0, 0.273, 0.0736], ["As", "8f", 0, 0.455, 0.6436], ["Te", "4c", 0, 0.7996, 0.25]], "relaxed_in": "r²SCAN+rVV10", "before_relaxation": {"source": "a calculated one from the Alexandria database", "space_group": "Cmcm", "cell": {"a": 4.367, "b": 14.476, "c": 25.762}, "sites": [["La", "4c", 0, 0.4669, 0.25], ["La", "8f", 0, 0.0895, 0.6044], ["La", "8f", 0, 0.1762, 0.1734], ["La", "8f", 0, 0.3632, 0.5348], ["As", "4a", 0, 0, 0], ["As", "8f", 0, 0.2727, 0.0734], ["As", "8f", 0, 0.4556, 0.6436], ["Te", "4c", 0, 0.7984, 0.25]]}}, "notes_on_the_results": {"notes": ["Through its 2 to 6 As and 0 to 2 Te, each La shares edges with 6 to 12 La, and corners with 6 to 12 La (La–As/Te–La 84 to 180°).", "The magnetic order is undecided, since a rougher run with opposed spins, which are slight within the atomic spheres, ended near or below parallel spins and wasn't followed up."]}, "run_times": {"relaxation_and_ground_state": ["The learned potential PET-MAD, first guess at the structure, which DFT may not use (26 atoms): 14 s on 4 vCPUs (AMD EPYC).", "r²SCAN+rVV10 single point, 12 runs: from 9 s (26 atoms, 54 k-points, light settings) to 5.8 min (52 atoms, 48 k-points, spin-polarised, light settings) on 16 vCPUs, summing to 15 min.", "r²SCAN+rVV10 relaxation, 2 runs (26 atoms, 48 k-points): 43 s (spin-polarised, 5 steps) and 51 s (4 steps) on 16 vCPUs.", "r²SCAN+rVV10 single point with band energies (26 atoms, 160 k-points, bands at 86 k-points, spin-polarised): 1.8 min on 16 vCPUs (AMD EPYC).", "r²SCAN+rVV10 single point with density of states (26 atoms, 40 k-points, 320-point k-mesh for the density of states, spin-polarised): 55 s on 16 vCPUs (AMD EPYC).", "r²SCAN+rVV10+SOC single point with density of states (26 atoms, 40 k-points, 320-point k-mesh for the density of states): 8.9 min on 16 vCPUs (Intel Xeon).", "Together these used 7.6 vCPU-hours."]}}